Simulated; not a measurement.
{"step": "Rh(PF3)* → Rh* + PF3*", "covered_by": "Al(CH3)*, 4 in the cell, or 4.0 a nm²", "face": "RhAl(110)", "about": "Part of a network of reactions for the thermal atomic layer deposition of RhAl on itself. The slab was cut from the crystal at rev-vdW-DF2's lattice (a = 2.990 Å), and is 6.4 Å thick, with its lowest 50% of atoms held and Al and Rh outermost. In rev-vdW-DF2 it had the lowest surface energy of 8 endings of 5 low-index faces that aren't polar, each in its smallest cell, at chemical potentials midway between those of the film's equilibria with its two neighbouring solids. In rev-vdW-DF2's tests of this slab with Cl, CO and an adatom, a finer k-mesh than the energies' moved an energy of adsorption by up to 0.04 eV (2.3%), a wider cell (where the site was the same) by 0.009 eV (0.5%), and more held layers by 0.06 eV (3.7%), where the percentages are of those energies' mean size.", "method": "Plane-wave PAW DFT in our DFT code. rev-vdW-DF2 made the structures and vibrations, from starts that learned potentials proposed, and r²SCAN+rVV10, optB88-vdW and RPBE are single points on those structures. optB88-vdW is close kin to rev-vdW-DF2, so their agreement shows little. RPBE has no dispersion, so it binds large fragments too weakly, to the slab and to each other. A star marks what is adsorbed. Energies are electronic, with no zero-point energy unless they say so. PET-MAD ran with D3 dispersion. The slab is Al32Rh32, with its lowest 32 atoms held, in a cell of 1.01 nm² by 25 Å, with a dipole correction. Its k-mesh is 2×2 shifted for structures and 3×3 for energies, which are extrapolated from a Gaussian smearing of 0.2 eV. Each energy had a search for lower electronic states. rev-vdW-DF2's also tested for a magnet, and the other methods have spin only where it found one. In a bond or a structure the slab's atoms are marked (s) and the layer's (l), and z is from the slab's highest atom under the layer alone. Atoms count as bonded within 1.22 times the sum of their covalent radii plus 0.1 Å, and hollows of different stacking aren't told apart. Wavenumbers are with the slab held still, so by the reduced mass the stretch of a bond to one of its atoms is too low, by up to about half where that atom is much the lighter. The layer is held still too, so the stretch of a heavy atom's bond to one of its light atoms can be several times too low. The layer's copies are spectators, and whatever the equation names is added to them. Every structure has that same count, which stay whole on the slab but are arranged anew, and its energy is taken against the layer alone, as its own search arranged it, which needn't be the lowest way. What is added can squeeze the spectators into the rest of a small cell, which can cost more than on a wide face at this coverage. Only a metal atom that is added, bare or in a complex, may bond to spectators, and not if one of its ligands is their like. Any other bond to one counts as another species, and so as another step. Whether such a layer would form, or last at a process's temperature, isn't tested here. Each reactant and product is at its lowest found, in a cell of its own with the whole layer.", "the_layer_alone_in_rev-vdW-DF2": {"copies_by_their_bonds": {"Al to 2 Al and 2 Rh": 4}}, "search": "The learned potential PET-MAD began 18 scans and 40 guesses with the bonds half made, tried tops in 64 further arrangements of the spectators, and refined the lowest. DFT tried 2 of its lowest paths, and a lower one may exist. Moves between sites, of the spectators too, are taken to be faster than the step.", "known_errors": ["Against 15 barriers of small molecules on Ru, Rh, Ir and NiAl, derived from measurements (three are those of functionals that match molecular beams, one of them RPBE), the mean absolute error was 0.41 eV (46% of the mean size) in rev-vdW-DF2, 0.50 (55%) in r²SCAN+rVV10, 0.35 (39%) in optB88-vdW and 0.16 (18%) in RPBE. On average rev-vdW-DF2 put the 7 from the gas 0.56 eV (77%) too low, the 5 splittings on the surface 0.29 eV (31%) too low and the 3 recombinations 0.28 eV (22%) too high. In rev-vdW-DF2, 29 differences between them of over 0.2 eV (0.87 on average) were 58% off, and 86% had the right sign. So rev-vdW-DF2 missed our pass mark (0.2 eV and 25%, with differences under 50% off and 85% right in sign). RPBE met it. Trends between faces are barely tested. No measured case had a halogen, a precursor or a large ligand, or was on Mo or a silicide.", "In all 26 whole reactions that were checked against tabulated enthalpies (of metal halides, carbonyls and RuO₄), all four methods put the way from the gaseous precursor to the film too far uphill, by a mean 1.6 to 1.9 eV a molecule (47% to 57% of the mean size). Their spread doesn't show this error, and how it's shared among the steps is unknown.", "That check is of clean faces. Among spectators only two values were checked, water's binding among O on Ru and CO's barrier to burning among O on Rh (with 0.44 of a layer, against the measured 0.5), and the mean absolute error was 0.18 eV (20% of the mean size) in rev-vdW-DF2, 0.33 (37%) in r²SCAN+rVV10, 0.18 (21%) in optB88-vdW and 0.27 (30%) in RPBE. These are too few for a pass.", "A lower arrangement may exist. A fragment that is no step's reactant has seldom had such a start.", "Of 161 random states and tops on covered faces, a search twice as long from another seed found one lower by over 0.1 eV for 29 (18%), by 1.12 eV at most, and only a higher one for 25. It found one for 1 of the 2 that had none.", "In 14 random cases with no spin in the narrower cells, VASP's r²SCAN+rVV10 gave the saddles' heights over their two ends within 0.008 eV of this program's on average (1.0% of their mean size), and 0.04 eV at worst."], "outcome": "The top is a saddle that was converged on DFT's forces, with a negative curvature along its mode. DFT relaxations from its two sides gave the structures before and after it. Those could stop at 0.05 eV/Å, so either may be a shelf and no true minimum.", "top_above_the_reactants_eV": {"covered": {"rev-vdW-DF2": 0.93, "r²SCAN+rVV10": 1.01, "optB88-vdW": 0.96, "RPBE": 1.08, "range": "0.15 eV, 15% of their mean size (0.08 eV without RPBE)"}, "clean": {"rev-vdW-DF2": 1.03, "r²SCAN+rVV10": 0.97, "optB88-vdW": 1.04, "RPBE": 1.08}}, "top_above_the_products_eV": {"covered": {"rev-vdW-DF2": 1.2, "r²SCAN+rVV10": 1.32, "optB88-vdW": 1.19, "RPBE": 1.25, "range": "0.13 eV, 10% of their mean size (0.13 eV without RPBE)"}, "clean": {"rev-vdW-DF2": 0.98, "r²SCAN+rVV10": 0.98, "optB88-vdW": 0.97, "RPBE": 1.01}}, "reaction_energy_eV": {"covered": {"rev-vdW-DF2": -0.26, "r²SCAN+rVV10": -0.3, "optB88-vdW": -0.23, "RPBE": -0.17, "range": "0.13 eV, 54% of their mean size (0.07 eV without RPBE)", "signs": "agree"}, "clean": {"rev-vdW-DF2": 0.05, "r²SCAN+rVV10": -0.01, "optB88-vdW": 0.07, "RPBE": 0.07}}, "rise_of_the_top_from_the_clean_face_eV": {"rev-vdW-DF2": -1.37, "r²SCAN+rVV10": -1.25, "optB88-vdW": -1.35, "RPBE": -0.92, "range": "0.45 eV, 37% of their mean size (0.12 eV without RPBE)", "signs": "agree"}, "rates": {"about": "By transition-state theory, at kT/h over the highest in free energy of the top and the two sides, with no tunnelling, diffusion or count of equivalent paths. Where two fragments meet, a constant is per site, and is to be multiplied by both coverages. The adsorbate's atoms vibrate harmonically on a rigid slab, with imaginary modes and those under 50 cm⁻¹ raised to that, which understates the entropy of what is loosely bound. They leave out the layer's own vibrations and the entropy of its arrangements.", "°C": [200, 300, 400], "forward": {"rev-vdW-DF2_zero_point_change_to_the_top_eV": -0.05, "rev-vdW-DF2_prefactor_over_the_top_at_300_°C_per_s": "7.5e+12", "log10_rate_constant_per_s": {"rev-vdW-DF2": [3.4, 5.1, 6.3], "r²SCAN+rVV10": [2.5, 4.4, 5.7], "optB88-vdW": [3.1, 4.9, 6.1], "RPBE": [1.8, 3.8, 5.2], "range": [1.6, 1.3, 1.1], "range_without_RPBE": [0.9, 0.7, 0.6]}}, "backward": {"rev-vdW-DF2_zero_point_change_to_the_top_eV": -0.04, "rev-vdW-DF2_prefactor_over_the_top_at_300_°C_per_s": "7.5e+12", "log10_rate_constant_per_s": {"rev-vdW-DF2": [0.5, 2.7, 4.3], "r²SCAN+rVV10": [-0.8, 1.7, 3.4], "optB88-vdW": [0.6, 2.8, 4.3], "RPBE": [0.0, 2.3, 3.9], "range": [1.4, 1.1, 0.9], "range_without_RPBE": [1.4, 1.1, 0.9]}}}, "in_rev-vdW-DF2": {"apart": {"Rh(PF3)*": "Rh to 2 Al and 2 Rh; Rh to a spectator's Al (×3)", "Rh*": "Rh to 2 Al and 2 Rh; Rh to a spectator's Al (×4)", "PF3*": "P to 1 Rh"}, "along_the_path": {"before": {"eV_against_the_top_on_the_structures_mesh": -0.94, "parting_Rh1–P3_Å": 2.17, "bonded": "Rh to 2 Al and 2 Rh; Rh to a spectator's Al (×3)"}, "top": {"eV_against_the_top_on_the_structures_mesh": 0.0, "parting_Rh1–P3_Å": 2.54, "bonded": "Rh to 2 Al and 2 Rh; P to 1 Rh; Rh to a spectator's Al (×3)"}, "after": {"eV_against_the_top_on_the_structures_mesh": -0.77, "parting_Rh1–P3_Å": 3.79, "bonded": "Rh to 2 Al and 2 Rh; P to 1 Rh; Rh to a spectator's Al (×3)"}}, "at_the_top": {"bonds_to_the_slab_Å": {"Rh1–Al(s)": [2.36, 2.5], "Rh1–Rh(s)": [2.82, 2.91], "P3–Rh(s)": [2.43]}, "own_bonds_Å": {"Rh1–P3": 2.54, "F2–P3": 1.62, "P3–F4": 1.71, "P3–F5": 1.61}, "bader_charge_e": -2.06, "bader_charges_e": {"Rh1": -1.74, "F2": -0.82, "P3": 2.06, "F4": -0.76, "F5": -0.8}, "work_function_eV": {"the_layer_alone": 4.25, "with_it": 4.85}, "wavenumbers_cm-1": "36i 39 57 93 135 147 150 177 196 290 358 461 525 685 730", "to_the_nearest_spectators_Å": ["Rh1–Al(l) 2.58", "Rh1–Al(l) 2.62", "Rh1–Al(l) 2.63"], "structure_Å": "Rh1 0.00 0.00 1.66; F2 -1.53 3.21 2.71; P3 -0.19 2.48 2.17; F4 -0.19 1.53 3.59; F5 0.91 3.42 2.88; Al(s) -0.90 -1.48 -0.15; Al(s) 0.89 0.97 -0.30; Rh(s) -1.87 0.98 -0.21; Rh(s) 1.78 -1.52 -0.08; Rh(s) -0.06 3.32 -0.10; Al(l) 2.57 0.06 1.89; Al(l) 0.71 -2.50 1.96; Al(l) -2.59 -0.43 1.85"}}, "run_times": ["a search for a fragment's layers with the learned potential PET-MAD (124 atoms): 4,062 s on 16 vCPUs (AMD EPYC).", "anneals by molecular dynamics, and relaxations with a learned potential, and not DFT (84 atoms): 36 s on one shared H100.", "relaxations with a learned potential, and not DFT (84 atoms): 1 s on one shared H100.", "rev-vdW-DF2 relaxation of a slab in our DFT code, 5 runs (84 atoms): 128 to 200 s each on 16 vCPUs (AMD EPYC).", "rev-vdW-DF2 single point on a slab in our DFT code, with a search for lower electronic states, 3 runs (84 to 89 atoms): 19 to 257 s each on 16 vCPUs (AMD EPYC).", "a search for a fragment's poses with the learned potential PET-MAD (69 atoms): 346 s on 16 vCPUs (AMD EPYC).", "a search for a step's saddles with the learned potential PET-MAD, 2 runs (69 to 89 atoms): 1,066 to 1,434 s each on 16 vCPUs (AMD EPYC, Intel Xeon).", "a search for a fragment's poses among spectators with the learned potential PET-MAD (89 atoms): 537 s on 16 vCPUs (AMD EPYC).", "rev-vdW-DF2 search for a saddle and its ends in our DFT code, with the learned potential PET-MAD choosing the steps (89 atoms): 1,236 s on 16 vCPUs (Intel Xeon).", "r²SCAN+rVV10 single point on a slab in our DFT code, with a search for lower electronic states, 2 runs (84 to 89 atoms): 134 to 142 s each on 16 vCPUs (AMD EPYC).", "optB88-vdW single point on a slab in our DFT code, with a search for lower electronic states, 2 runs (84 to 89 atoms): 39 to 46 s each on 16 vCPUs (AMD EPYC).", "RPBE single point on a slab in our DFT code, with a search for lower electronic states, 2 runs (84 to 89 atoms): 28 to 102 s each on 16 vCPUs (AMD EPYC, Intel Xeon).", "rev-vdW-DF2 force constants of an adsorbate by finite differences in our DFT code (89 atoms): 266 s on 16 vCPUs (AMD EPYC)."]}